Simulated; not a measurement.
{"fragment": "AlH2", "formula": "AlH2", "face": "Ni(111)", "about": "Part of a network of reactions for the thermal atomic layer deposition of Ni on itself. The slab was cut from the crystal at rev-vdW-DF2's lattice (a = 3.497 Å), and is 6.1 Å thick, with its lowest 50% of atoms held. It's a magnet in rev-vdW-DF2, with up to 0.7 μB on an atom, and the learned potentials that proposed its structures take no spin. In rev-vdW-DF2's tests of this slab with Cl, CO and an adatom, a finer k-mesh than the energies' moved an energy of adsorption by up to 0.01 eV (0.8%), a wider cell (where the site was the same) by 0.007 eV (0.4%), and more held layers by 0.01 eV (0.6%), where the percentages are of those energies' mean size. r²SCAN+rVV10 makes the clean slab a stronger magnet than rev-vdW-DF2 does (0.81 μB an atom against 0.65), and can stand apart on it: counted from CH₄ and H₂, it puts a C atom 0.48 eV higher, against at most 0.13 on the pure metals without spin.", "method": "Plane-wave PAW DFT. rev-vdW-DF2 made the structures and vibrations, from starts that learned potentials proposed, and r²SCAN+rVV10, optB88-vdW and RPBE are single points on those structures. optB88-vdW is close kin to rev-vdW-DF2, so their agreement shows little, and RPBE has no dispersion, so it binds large fragments too weakly. A star marks what is adsorbed. Each fragment is alone in its cell on a clean face, where a film that grows is crowded and rough. Energies are electronic, with no zero-point energy unless they say so. The slab is Ni64, with its lowest 32 atoms held, in a cell of 0.85 nm² by 22.5 Å, with a dipole correction. Its k-mesh is 2×2 shifted for structures and 3×3 shifted for energies, which are extrapolated from a Gaussian smearing of 0.2 eV. Each energy had a search for lower electronic states. rev-vdW-DF2's also tested for a magnet, and the other methods have spin only where it found one. Free molecules and solids were relaxed in rev-vdW-DF2 too, in cells and meshes of their own, and each method has one cutoff for them and the slab. Atoms count as bonded within 1.22 times the sum of their covalent radii plus 0.1 Å, and hollows of different stacking aren't told apart. Wavenumbers are with the slab held still, so by the reduced mass the stretch of a bond to one of its atoms is too low, by up to about half where that atom is much the lighter.", "search": "The learned potential PET-MAD relaxed 32 starts, which were made by docking it at random sites. Another learned potential relaxed 96 more starts. DFT relaxed 3 of the proposed structures.", "known_errors": ["Against 9 binding energies of H, O and small molecules on Ru, Rh and Ir, derived from measurements, the mean absolute error was 0.33 eV (29% of the mean size) in rev-vdW-DF2, 0.49 (43%) in r²SCAN+rVV10, 0.33 (29%) in optB88-vdW and 0.29 (25%) in RPBE. In rev-vdW-DF2, all of them were too strong. RPBE's error is mostly that of NH₃ and two alkanes, which it binds too weakly or not at all. In rev-vdW-DF2, 7 differences between them of over 0.2 eV (0.61 on average) were 25% off, and 100% had the right sign. So rev-vdW-DF2 missed our pass mark (0.2 eV and 25%, with differences under 50% off and 85% right in sign). Trends between faces are barely tested. No measured case had a halogen, a precursor or a large ligand, or was on Mo or a compound.", "In all 26 whole reactions that were checked against tabulated enthalpies (of metal halides, carbonyls and RuO₄), all four methods put the way from the gaseous precursor to the film too far uphill, by a mean 1.6 to 1.9 eV a molecule (47% to 57% of the mean size). Their spread doesn't show this error, and how it's shared among the steps is unknown.", "A random 75 early fragments were searched again, about three times as hard and from another seed. In rev-vdW-DF2 that found a state over 0.1 eV lower (3% of a mean formation energy) in 6 of them, by at most 0.8 eV. The larger ones among them had had about 50 to 65 starts on PET-MAD, where later ones have 112."], "first_starts_that_became_something_else_on_PET-MAD": {"Al* + 2 H*": 17, "AlH* + H*": 15}, "outcome": "No minimum was found in which it stays whole. In rev-vdW-DF2 the lowest of its starts relaxed to AlH* + H*.", "run_times": ["a search for a fragment's poses with the learned potential PET-MAD (67 atoms): 100 s on 16 vCPUs (AMD EPYC).", "relaxations with a learned potential, and not DFT (67 atoms): 11 s on one shared H100.", "rev-vdW-DF2 relaxation of a slab, 4 runs (64 to 67 atoms): 78 to 476 s each on 16 vCPUs (AMD EPYC).", "rev-vdW-DF2 single point on a slab, with a search for lower electronic states, 2 runs (64 atoms): 145 to 168 s each on 16 vCPUs (AMD EPYC, Intel Xeon).", "r²SCAN+rVV10 single point on a slab, with a search for lower electronic states (64 atoms): 550 s on 16 vCPUs (Intel Xeon).", "optB88-vdW single point on a slab, with a search for lower electronic states (64 atoms): 158 s on 16 vCPUs (AMD EPYC).", "RPBE single point on a slab, with a search for lower electronic states (64 atoms): 316 s on 16 vCPUs (Intel Xeon)."]}